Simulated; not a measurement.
{"formula": "Ti3Cu2Au", "space_group": "P4mm", "property": "Bader charges", "method": {"name": "r²SCAN, with Bader's analysis of an all-electron density by linearised augmented plane waves (LAPW), on the structure that was relaxed by PAW", "program": "The DFT code, after a first analysis in the DFT code", "known_error": "LAPW is used since a first analysis by PAW showed a very flat density between the atoms. There a small change of the density can create, remove or multiply the electrons outside the atoms, and the DFT code warns that even a small error or strain can change an atom's charge by over 1 e. We give no figure for LAPW's own error, and these values are for one functional, one volume and one k-mesh, and for its default basis. A larger basis can still change or remove a faint maximum."}, "notes": ["Sites are numbered by element in the order of the structure's list, and are given only where an element's atoms differ by 0.05 e or more.", "A Bader charge is not an oxidation state: in a salt it's usually smaller, and in an alloy it also counts how the atoms share the space.", "Our own script averages the atoms' charges, and gives any maximum of the density on a bond between two like atoms of a non-metal or metalloid to those atoms.", "Electrons between the atoms, as in an electride, count as an atom's unless the density has a maximum there.", "The values leave out spin–orbit coupling.", "The remaining notes are on the crystal's structure and ground state.", "r²SCAN can give a metal moments that are too large, or that the real one lacks, and can choose the wrong order."], "caution": "The crystal's structure or ground state is in some doubt; see the notes after the results.", "structure": {"cell": {"a": 3.166, "c": 9.082}, "sites": [["Ti", "1a", 0, 0, 0], ["Ti", "1a", 0, 0, 0.3305], ["Ti", "1b", 0.5, 0.5, 0.5164], ["Cu", "1a", 0, 0, 0.6672], ["Cu", "1b", 0.5, 0.5, 0.1688], ["Au", "1b", 0.5, 0.5, 0.8313]], "relaxed_in": "r²SCAN", "starting_structure": "a calculated one from the Open Quantum Materials Database"}, "values": {"mean_charges_e": {"Ti": 1.02, "Cu": -0.86, "Au": -1.12}, "charges_of_unlike_sites_e": {"Ti1": 1.37, "Ti2": 0.86, "Ti3": 0.84, "Cu1": -0.53, "Cu2": -1.19}, "mean_basin_volumes_Å3": {"Ti": 12.1, "Cu": 16.4, "Au": 20.8}, "electrons_outside_the_atoms_per_formula_unit": 0.22}, "ground_state": {"method": "r²SCAN", "program": "dft", "energy_above_hull_meV_per_atom": 80, "magnetic_order": "antiferromagnetic", "kind_of_order_is_decided_in_this_method": false}, "notes_on_the_results": {"notes": ["The density has maxima away from the nuclei, whose 0.22 electrons per formula unit belong to no atom.", "Those maxima are faint: on the way to a nearby nucleus the density falls by at most 0.32%. The charges of a formula unit's atoms add up to the electrons outside the atoms, and so depend on them too.", "Without the faint maxima, the charge of one of Ti's sites would be about 0.11 e lower, by a rough estimate that shares each maximum equally among its nearest atoms.", "No other run in this record confirms LAPW's figures.", "The LAPW run was spin-polarised, and its cell of 12 atoms ended with an absolute magnetisation of 1.78 μB, for the first analysis's 1.73.", "The remaining notes are on the crystal's structure and ground state.", "The magnetic order is undecided, since the lowest states are too close to rank with confidence."]}, "run_times": {"this_property": ["r²SCAN single point with Bader charges (12 atoms, 484 k-points, spin-polarised): 95 s on 16 vCPUs (AMD EPYC).", "r²SCAN all-electron LAPW single point with Bader charges (12 atoms, 484 k-points, spin-polarised): 6.5 min on 4 vCPUs (Intel Xeon).", "Together these used 51 vCPU-minutes."]}}